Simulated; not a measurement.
{"fragment": "CH3CCH", "formula": "C3H4", "face": "CoAl(110)", "about": "Part of a network of reactions for the thermal atomic layer deposition of CoAl on itself. The slab was cut from the crystal at rev-vdW-DF2's lattice (a = 2.839 Å), and is 6.2 Å thick, with its lowest 50% of atoms held and Al and Co outermost. It's the face that NiAl and RhAl have lowest in rev-vdW-DF2, and its surface energy is 5% above that of CoAl's own lowest, (210), at the middle of the film's range of chemical potentials. In rev-vdW-DF2's tests of this slab with Cl, CO and an adatom, a finer k-mesh than the energies' moved an energy of adsorption by up to 0.02 eV (0.8%), a wider cell (where the site was the same) by 0.006 eV (0.3%), and more held layers by 0.04 eV (1.9%), where the percentages are of those energies' mean size. The clean slab has no moment in rev-vdW-DF2, but r²SCAN+rVV10 has a magnetic state that is 41 meV an atom lower, which isn't used.", "method": "Plane-wave PAW DFT. rev-vdW-DF2 made the structures and vibrations, from starts that learned potentials proposed, and r²SCAN+rVV10, optB88-vdW and RPBE are single points on those structures. optB88-vdW is close kin to rev-vdW-DF2, so their agreement shows little, and RPBE has no dispersion, so it binds large fragments too weakly. A star marks what is adsorbed. Each fragment is alone in its cell on a clean face, where a film that grows is crowded and rough. Energies are electronic, with no zero-point energy unless they say so. The slab is Al32Co32, with its lowest 32 atoms held, in a cell of 0.91 nm² by 22.5 Å, with a dipole correction. Its k-mesh is 2×2 shifted for structures and 3×3 shifted for energies, which are extrapolated from a Gaussian smearing of 0.2 eV. Each energy had a search for lower electronic states. rev-vdW-DF2's also tested for a magnet, and the other methods have spin only where it found one. Free molecules and solids were relaxed in rev-vdW-DF2 too, in cells and meshes of their own, and each method has one cutoff for them and the slab. Atoms count as bonded within 1.22 times the sum of their covalent radii plus 0.1 Å, and hollows of different stacking aren't told apart. Wavenumbers are with the slab held still, so by the reduced mass the stretch of a bond to one of its atoms is too low, by up to about half where that atom is much the lighter.", "search": "The learned potential PET-MAD relaxed 112 starts, which were made by docking it at random sites. It then tried 64 changes to the lowest. Another learned potential relaxed 144 more starts. DFT relaxed 2 of the proposed structures.", "known_errors": ["Against 9 binding energies of H, O and small molecules on Ru, Rh and Ir, derived from measurements, the mean absolute error was 0.33 eV (29% of the mean size) in rev-vdW-DF2, 0.49 (43%) in r²SCAN+rVV10, 0.33 (29%) in optB88-vdW and 0.29 (25%) in RPBE. In rev-vdW-DF2, all of them were too strong. RPBE's error is mostly that of NH₃ and two alkanes, which it binds too weakly or not at all. In rev-vdW-DF2, 7 differences between them of over 0.2 eV (0.61 on average) were 25% off, and 100% had the right sign. So rev-vdW-DF2 missed our pass mark (0.2 eV and 25%, with differences under 50% off and 85% right in sign). Trends between faces are barely tested. No measured case had a halogen, a precursor or a large ligand, or was on Mo or a compound.", "A random 75 early fragments were searched again, about three times as hard and from another seed. In rev-vdW-DF2 that found a state over 0.1 eV lower (3% of a mean formation energy) in 6 of them, by at most 0.8 eV. The larger ones among them had had about 50 to 65 starts on PET-MAD, where later ones have 112."], "adsorption_energy_eV": {"reaction": "CH3CCH(g) → CH3CCH*", "rev-vdW-DF2": -2.92, "r²SCAN+rVV10": -3.32, "optB88-vdW": -2.78, "RPBE": -1.99, "range": "1.33 eV, 48% of their mean size (0.54 eV without RPBE)", "signs": "agree"}, "formation_energy_eV": {"reaction": "3 CH4(g) → CH3CCH* + 4 H2(g)", "rev-vdW-DF2": 1.91, "r²SCAN+rVV10": 1.99, "optB88-vdW": 1.99, "RPBE": 2.98, "range": "1.07 eV, 48% of their mean size (0.08 eV without RPBE)", "signs": "agree"}, "desorption": {"about": "Whole, by detailed balance with an ideal gas, assuming that every collision sticks with no barrier, on 15 sites a nm². It may react sooner. The adsorbate's atoms vibrate harmonically on a rigid slab, with imaginary modes and those under 50 cm⁻¹ raised to that, which understates the entropy of what is loosely bound.", "°C": [200, 300, 400], "rev-vdW-DF2_zero_point_change_on_adsorbing_eV": 0.06, "free_energy_of_adsorption_at_10_Pa_eV": {"rev-vdW-DF2": [-1.6, -1.33, -1.07], "r²SCAN+rVV10": [-2.0, -1.73, -1.47], "optB88-vdW": [-1.46, -1.19, -0.93], "RPBE": [-0.67, -0.4, -0.14]}, "log10_rate_constant_per_s": {"rev-vdW-DF2": [-12.9, -7.6, -3.9], "r²SCAN+rVV10": [-17.2, -11.2, -6.9], "optB88-vdW": [-11.5, -6.4, -2.9], "RPBE": [-3.0, 0.5, 3.0], "range": [14.2, 11.7, 9.9], "range_without_RPBE": [5.7, 4.8, 4.0]}}, "in_rev-vdW-DF2": {"bonded": "C to 1 Al and 2 Co (×2)", "bonds_to_the_slab_Å": {"C1–Co(s)": [2.02, 2.02], "C1–Al(s)": [2.06], "C3–Co(s)": [2.06, 2.06], "C3–Al(s)": [2.1]}, "own_bonds_Å": {"C1–H2": 1.1, "C1–C3": 1.38, "C3–C4": 1.52, "C4–H5": 1.1, "C4–H6": 1.1, "C4–H7": 1.1}, "bader_charge_e": -1.24, "bader_charges_e": {"C1": -0.74, "H2": 0.07, "C3": -0.65, "C4": 0.03, "H5": 0.01, "H6": 0.03, "H7": 0.03}, "work_function_eV": {"clean": 5.0, "with_it": 4.41}, "d_band_centre_of_the_bonded_atoms_when_clean_eV": -0.72, "largest_move_of_a_slab_atom_Å": 0.19, "wavenumbers_cm-1": "111 135 174 292 307 361 402 549 786 915 973 976 1089 1338 1396 1426 1426 2922 2963 2992 2993", "poses_and_their_eV_above_it_on_the_structures_mesh": [["C to 1 Al and 2 Co (×2)", 0.0], ["C to 2 Al and 1 Co (×2)", 0.17]], "structure_Å": "C1 0.00 0.00 1.33; H2 -0.52 0.37 2.23; C3 1.12 -0.79 1.39; C4 1.76 -1.25 2.69; H5 2.65 -1.88 2.54; H6 2.07 -0.37 3.28; H7 1.03 -1.83 3.27; Al(s) -1.22 0.86 -0.10; Co(s) -0.17 -1.45 -0.06; Co(s) 1.31 0.65 -0.06; Al(s) 2.33 -1.65 -0.10"}, "run_times": ["a search for a fragment's poses with the learned potential PET-MAD (71 atoms): 340 s on 16 vCPUs (AMD EPYC).", "relaxations with a learned potential, and not DFT (71 atoms): 20 s on one shared H100.", "rev-vdW-DF2 relaxation of a slab, 3 runs (64 to 71 atoms): 17 to 115 s each on 16 vCPUs (AMD EPYC).", "rev-vdW-DF2 single point on a slab, with a search for lower electronic states, 3 runs (64 to 71 atoms): 11 to 366 s each on 16 vCPUs (AMD EPYC).", "r²SCAN+rVV10 single point on a slab, with a search for lower electronic states, 2 runs (64 to 71 atoms): 62 to 129 s each on 16 vCPUs (AMD EPYC).", "optB88-vdW single point on a slab, with a search for lower electronic states, 2 runs (64 to 71 atoms): 23 to 43 s each on 16 vCPUs (AMD EPYC).", "RPBE single point on a slab, with a search for lower electronic states, 2 runs (64 to 71 atoms): 15 to 33 s each on 16 vCPUs (AMD EPYC).", "rev-vdW-DF2 force constants of an adsorbate by finite differences in the DFT code, 2 runs (71 atoms): 227 to 310 s each on 16 vCPUs (AMD EPYC)."]}